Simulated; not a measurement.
{"formula": "ScRuSi", "space_group": "P-62m", "property": "optical response and colour of a metal", "method": {"name": "r²SCAN", "program": "dft", "known_error": "In our tests on 21 metals, its reflectance near 633 nm missed the measured one by 4 percentage points in the median, but by 19 to 28 in copper, TiN and AuAl₂, and in an earlier test by 38 in VN."}, "notes": ["The spectrum is that of independent particles, without local fields or spin–orbit coupling. The free electrons' damping isn't calculated, but taken as 0.1 eV. The transitions between bands are smeared by 0.1 eV, and their lifetimes, which would smooth peaks and dips, are left out.", "A reflectance is a flat surface's at normal incidence, and the colour is that of its mirror reflection in daylight. They and ε are means over polarisations. The film is free-standing and has that mean ε, and the sunlight is AM1.5G. The sphere is far smaller than the wavelength, and a value for a range is a mean over photon energy. The dip is the lowest clear local minimum from 390 to 750 nm, and its place is only rough.", "The lowest plasmon is taken as the first energy at which ε₁ rises through zero with an ε₂ under 2, or under 5 if that zero is sharp. The strongest peak of energy loss can lie far higher. Over 8 eV ε₁ often grazes zero, so the plasmon can be many eV wide, and another zero could have counted. Its energy hasn't been tested against measurement."], "caution": "Some of these results are doubtful; see the notes after them.", "structure": {"cell": {"a": 6.894, "c": 3.357}, "sites": [["Sc", "3f", 0.4009, 0, 0], ["Ru", "3g", 0.7484, 0, 0.5], ["Si", "1a", 0, 0, 0], ["Si", "2d", "1/3", "2/3", 0.5]], "relaxed_in": "r²SCAN", "starting_structure": "a calculated one from the Materials Project"}, "values": {"unscreened_plasma_energy_of_free_electrons_eV": 2.48, "least_unscreened_plasma_energy_over_polarisations_eV": 1.0, "polarisation_of_plasmon_and_onset": "along c", "lowest_plasmon_eV": 19.53, "interband_onset_eV": null, "reflectance_percent": {"450 nm": 49, "550 nm": 48, "633 nm": 57, "650 nm": 58}, "permittivity_at_633_nm": {"ε1": 7.1, "ε2": 25}, "dip_in_reflectance": {"wavelength_nm": 520, "reflectance_percent": 47}, "interband_ε2": {"0.5 eV": 5.5, "0.75 eV": 6.9, "1 eV": 28, "1.25 eV": 24, "1.5 eV": 23, "2 eV": 24, "3 eV": 23, "5 eV": 9.6}, "colour_CIELAB": {"L*": 76, "a*": 6, "b*": 1, "C*": 6}, "sunlight_absorbed_by_an_opaque_piece_percent": 46, "daylight_through_a_10_nm_film_percent": 24, "width_of_hyperbolic_range_eV": 0.17, "absorption_of_a_small_sphere_in_water_um2_per_um3": {"400 to 700 nm": 11, "700 to 1350 nm": 2.5}, "mean_interband_ε2_from_800_to_2500_nm": 18}, "ground_state": {"method": "r²SCAN", "program": "dft", "energy_above_hull_meV_per_atom": 0, "magnetic_order": "none"}, "notes_on_the_results": {"notes": ["The free electrons' plasma energy is 2.48 eV (1.0 across c and 4.0 along c). The plasmon is given for light polarised along c, where the crystal conducts best. That polarisation's ε₁ first rises through zero at 0.61 eV, but with an ε₂ of 22 that is too damped to count as a plasmon. The lowest zero that is sharp, or has little loss, is the plasmon at 19.53 eV.", "Up to 8 eV, the mean ε₂ of the transitions between bands has local peaks of 30 at 1.1 eV, 26 at 1.8 eV and 23 at 3.0 eV. For light polarised along c, the ε₂ of the transitions between bands is already over 1 at 0.3 eV, the lowest energy that is looked at, so no onset is given. A clear window, in which it stays under 1 just above the plasmon, is looked for only where the plasmon lies under 5 eV.", "At 633 nm, by axis, ε is 15 + 29i across c and −7.7 + 18i along c. Depending on the polarisation, it reflects 55% across c and 62% along c, a contrast of 7 points.", "The absorption of a small sphere of it in water has no strong, clear peak between 0.5 and 5 eV, but rises to 58 μm² per μm³ by 5 eV. The sphere's plasmon needs ε₁ near −3.5 and a small ε₂.", "From 0.3 eV, the lowest energy that is looked at, to 0.47 eV the crystal is hyperbolic: ε₁ is negative for one polarisation and positive for another, and in both larger in size than ε₂. The loss matters least at 0.30 eV, where ε is 15 + 6.6i across c and −121 + 72i along c. Its upper end is set by the negative ε₁, where ε is −28 + 29i along c.", "Its free electrons move almost only along one direction. Such a metal often opens a gap by a Peierls distortion, which needs a larger cell or less symmetry than the relaxation allows.", "The remaining notes are on the crystal's structure and ground state.", "Learned potentials relaxed some other structures of this formula and put them higher, and DFT didn't calculate them, so one may still be lower."]}, "run_times": {"this_property": ["r²SCAN single point with independent-particle optics (9 atoms, 637 k-points, 73 empty bands): 14 min on 4 vCPUs (AMD EPYC)."]}}